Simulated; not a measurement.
{"material": "amorphous Ti₅₃Nb₃₇La₁₀ oxide", "family": "optical oxide films and glasses", "design": {"base": "Ti", "second": "La", "second_percent": 10, "third": "Nb", "third_percent": 37, "fourth": null, "fourth_percent": 0}, "nominal_atomic_percent": {"La": 3.19, "Nb": 11.8, "O": 68.1, "Ti": 16.91}, "method": "One cell of this glass, which learned potentials quenched from the melt and DFT then relaxed. One cell's values scatter about the glass's. Springs kept the hot anions from pairing. So fast a quench leaves more disorder than a real glass has, and the composition may really crystallise or unmix. VASP then calculated the cells in r²SCAN+rVV10 at one k-point, without spin. A cell counts as relaxed if no force is over 0.15 eV/Å. A learned potential proposes how the ions follow a strain or a field, and directions in which it slides are pinned. That can leave one cell's modulus a fifth too high. The moduli are Voigt's averages, an upper bound. Neighbours are counted within 1.32 times the cation's usual distance to its three nearest anions, and their means are over the cations. The mean bond length averages each kind of bond's median. The formation energy is from the elements' crystals and molecules, whose runs had their own cutoff and k-meshes, with no correction. The electrons' responses are plain r²SCAN's. The spectrum is of independent electrons on a finer mesh, with the empty bands raised by HSE06's shift. Tauc's line is fitted where α is 30,000 to 200,000 per cm, and no gap is given where it ends well below the cells' lowest transitions. The index is at 633 nm, from ε∞ in a finite field, with that spectrum's dispersion.", "check_against_measurements": {"summary": "Against measurements on dense films and bulk glasses of oxides and oxynitrides, this method's mean error, and its root-mean-square error in a change, were: density 1% low and 5% (45 cases); Young's modulus 18% low and 21% (29 cases); index 1% high and 3% (34 cases); dielectric constant κ 3% low and 37% (76 cases); Tauc gap 13% low and 23% (31 cases, and 1 with no value). Over amorphous materials of all sorts, they were 1% high and 2% for 50 bond lengths, and 1% high and 13% for 53 coordination numbers. No formation energy or thermal conductivity was compared.", "properties": {"density": {"bar": "met", "least_change_taken_as_resolved": "12%"}, "Young's modulus": {"bar": "missed, with an error in a change of 21% (23% among films), against a bar of 11% and 64% for predicting no change", "least_change_taken_as_resolved": "26%"}, "refractive index": {"bar": "missed, with an error in a change of 4.1% among films, against a bar of 3.5% and 19% for predicting no change", "least_change_taken_as_resolved": "7%"}, "dielectric constant κ": {"bar": "missed, with an error in a change of 37% (45% among films), against a bar of 15% and 90% for predicting no change", "least_change_taken_as_resolved": "57%"}, "Tauc gap": {"bar": "missed, with an error in a change of 23%, against a bar of 9% and 39% for predicting no change", "least_change_taken_as_resolved": "26%"}, "mean bond length": {"bar": "missed, with an error in a change of 2.7% among films, against a bar of 2% and 22% for predicting no change", "least_change_taken_as_resolved": "4%"}, "mean coordination number": {"bar": "missed, with an error in a change of 13% (15% among films), against a bar of 10% and 69% for predicting no change", "least_change_taken_as_resolved": "17%"}}}, "atoms_in_the_cell": {"La": 2, "Nb": 12, "O": 67, "Ti": 17}, "density_g_per_cm3": 4.419, "youngs_modulus_gpa": 105.598, "mean_coordination": 5.806, "mean_bond_length_angstrom": 2.0, "formation_energy_ev_per_atom": -3.143, "static_dielectric_constant": 29.953, "refractive_index": 2.303, "tauc_gap_ev": 4.23, "bulk_modulus_gpa": 90.441, "shear_modulus_gpa": 40.446, "electronic_dielectric_constant": 5.014, "hse06_gap_between_levels_at_gamma_ev": 4.29, "failures": [], "structure_from_the_learned_potential": {"cubic_cell_side_angstrom": 10.73, "positions_angstrom": {"La": [[3.122, 8.599, 5.974], [0.43, 2.273, 3.148]], "Nb": [[9.336, 10.393, 0.271], [6.003, 4.97, 7.323], [1.746, 9.284, 8.933], [10.108, 7.183, 9.853], [2.98, 4.729, 4.81], [6.94, 5.443, 1.056], [6.988, 1.91, 0.479], [5.873, 6.328, 4.062], [9.019, 4.438, 7.881], [2.805, 1.377, 0.367], [10.262, 5.459, 2.645], [5.52, 0.402, 8.03]], "O": [[1.453, 4.517, 3.825], [6.824, 1.235, 7.137], [3.752, 10.138, 4.175], [9.229, 2.61, 7.123], [8.77, 5.914, 1.545], [5.435, 2.485, 1.492], [9.265, 7.914, 6.155], [0.456, 5.739, 10.36], [2.684, 4.778, 0.816], [9.887, 0.273, 1.933], [3.264, 8.636, 8.275], [3.651, 0.295, 1.781], [10.606, 10.454, 9.459], [8.623, 8.591, 8.726], [0.231, 7.762, 8.309], [1.35, 8.131, 10.419], [0.022, 3.982, 1.535], [5.318, 5.052, 5.501], [6.196, 6.905, 2.221], [2.138, 1.422, 4.311], [10.501, 9.511, 4.201], [5.215, 9.987, 6.33], [9.564, 1.265, 4.531], [7.526, 3.711, 0.334], [3.576, 7.778, 1.362], [7.625, 6.498, 4.438], [2.79, 6.221, 5.767], [6.031, 6.69, 7.985], [7.66, 1.701, 2.328], [5.153, 4.896, 0.402], [2.68, 3.402, 6.201], [5.942, 9.416, 8.867], [1.069, 9.607, 7.102], [1.566, 9.556, 2.034], [10.388, 6.899, 4.044], [4.401, 3.167, 3.798], [9.354, 0.175, 7.194], [10.26, 5.301, 6.77], [6.481, 4.519, 2.722], [5.28, 7.952, 4.701], [7.863, 5.242, 6.492], [5.537, 1.039, 4.009], [5.954, 1.257, 9.76], [1.99, 4.022, 9.051], [6.887, 7.327, 0.01], [5.526, 9.427, 2.544], [8.777, 1.331, 10.105], [3.675, 2.578, 10.081], [3.895, 1.271, 7.684], [8.17, 8.918, 2.777], [7.594, 10.455, 4.923], [9.597, 8.475, 0.44], [3.287, 6.393, 9.69], [2.646, 10.657, 9.915], [7.437, 10.231, 0.543], [4.041, 5.497, 3.194], [7.355, 2.733, 4.966], [1.081, 1.746, 7.989], [2.828, 2.587, 2.064], [9.527, 4.54, 4.049], [10.093, 3.417, 9.313], [4.433, 4.21, 8.101], [8.819, 5.933, 9.193], [1.034, 1.998, 0.263], [2.383, 8.063, 3.814], [7.136, 3.914, 8.369], [0.907, 6.781, 1.932]], "Ti": [[9.06, 10.335, 3.649], [10.112, 1.426, 8.488], [2.351, 6.77, 0.568], [6.442, 2.595, 3.431], [3.647, 1.36, 3.468], [0.706, 3.853, 10.448], [9.907, 9.096, 7.289], [5.74, 9.987, 4.585], [0.784, 8.301, 3.134], [2.686, 2.686, 7.816], [9.269, 6.18, 5.399], [8.309, 1.437, 5.879], [3.686, 4.712, 9.807], [6.841, 8.699, 1.634], [4.157, 4.022, 1.985], [6.924, 7.964, 9.02], [3.341, 9.248, 2.495]]}}, "structure_relaxed_by_dft": {"cubic_cell_side_angstrom": 10.72, "positions_angstrom": {"La": [[3.138, 8.578, 5.986], [0.412, 2.311, 3.202]], "Nb": [[9.356, 10.416, 0.3], [5.991, 4.954, 7.282], [1.725, 9.288, 8.925], [10.074, 7.19, 9.844], [3.009, 4.709, 4.814], [6.95, 5.435, 1.015], [6.954, 1.889, 0.489], [5.877, 6.305, 4.011], [8.992, 4.42, 7.89], [2.815, 1.392, 0.356], [10.244, 5.448, 2.644], [5.497, 0.365, 8.036]], "O": [[1.477, 4.53, 3.831], [6.83, 1.19, 7.174], [3.773, 10.11, 4.171], [9.226, 2.595, 7.136], [8.757, 5.909, 1.522], [5.399, 2.473, 1.474], [9.22, 7.903, 6.141], [0.446, 5.752, 10.354], [2.66, 4.792, 0.78], [9.902, 0.294, 1.972], [3.263, 8.656, 8.285], [3.63, 0.292, 1.787], [10.594, 10.445, 9.455], [8.594, 8.556, 8.691], [0.218, 7.765, 8.292], [1.31, 8.135, 10.41], [0.057, 3.986, 1.534], [5.336, 5.031, 5.464], [6.199, 6.915, 2.186], [2.149, 1.409, 4.306], [10.49, 9.478, 4.218], [5.225, 9.946, 6.346], [9.537, 1.251, 4.548], [7.494, 3.706, 0.301], [3.589, 7.793, 1.323], [7.64, 6.416, 4.378], [2.868, 6.217, 5.77], [5.966, 6.661, 8.0], [7.63, 1.718, 2.349], [5.129, 4.905, 0.385], [2.715, 3.387, 6.197], [5.887, 9.385, 8.927], [1.068, 9.597, 7.09], [1.556, 9.528, 2.034], [10.38, 6.864, 4.047], [4.402, 3.176, 3.788], [9.355, 0.176, 7.209], [10.241, 5.25, 6.742], [6.453, 4.516, 2.685], [5.304, 7.935, 4.681], [7.84, 5.347, 6.544], [5.529, 1.036, 4.006], [5.93, 1.226, 9.772], [1.991, 4.063, 9.022], [6.907, 7.31, 10.705], [5.551, 9.429, 2.543], [8.793, 1.347, 10.115], [3.662, 2.598, 10.031], [3.893, 1.263, 7.688], [8.174, 8.901, 2.776], [7.584, 10.446, 4.941], [9.557, 8.485, 0.434], [3.259, 6.428, 9.662], [2.638, 10.656, 9.917], [7.449, 10.272, 0.556], [4.038, 5.505, 3.163], [7.323, 2.737, 5.014], [1.094, 1.754, 8.001], [2.832, 2.605, 2.051], [9.54, 4.462, 4.009], [10.093, 3.435, 9.306], [4.428, 4.201, 8.085], [8.803, 5.901, 9.209], [1.043, 2.0, 0.22], [2.395, 8.037, 3.804], [7.126, 3.847, 8.296], [0.924, 6.764, 1.943]], "Ti": [[9.059, 10.322, 3.67], [10.115, 1.459, 8.513], [2.331, 6.78, 0.557], [6.431, 2.611, 3.464], [3.656, 1.36, 3.451], [0.734, 3.878, 10.445], [9.885, 9.098, 7.276], [5.741, 9.958, 4.58], [0.786, 8.276, 3.141], [2.702, 2.693, 7.83], [9.247, 6.19, 5.422], [8.289, 1.423, 5.91], [3.686, 4.746, 9.767], [6.854, 8.699, 1.617], [4.149, 4.038, 1.959], [6.889, 7.944, 8.992], [3.336, 9.222, 2.49]]}}, "run_times": ["melt and quench on the learned potential PET-MAD-S 1.6 (with VASP's single points, to correct its pressure), 6 runs (97 to 104 atoms): 5,850 to 11,048 s each on 4 vCPUs (AMD EPYC, Intel Xeon).", "r²SCAN+rVV10 relaxation in VASP, 6 runs (97 to 104 atoms): 570 to 3,214 s each on 16 vCPUs (AMD EPYC, Intel Xeon).", "r²SCAN response to a field in VASP, 4 runs (97 to 103 atoms): 2,049 to 3,425 s each on 16 vCPUs (AMD EPYC, Intel Xeon).", "r²SCAN+rVV10 force constants in VASP, 4 runs (97 to 103 atoms): 931 to 1,347 s each on 16 vCPUs (AMD EPYC, Intel Xeon).", "r²SCAN+rVV10 elastic constants in VASP, 6 runs (97 to 104 atoms): 1,374 to 2,875 s each on 16 vCPUs (AMD EPYC).", "HSE06 levels in VASP, 4 runs (97 to 103 atoms): 336 to 572 s each on 16 vCPUs (AMD EPYC, Intel Xeon).", "r²SCAN optical spectrum in VASP, 4 runs (97 to 103 atoms): 899 to 1,443 s each on 16 vCPUs (AMD EPYC).", "r²SCAN response to a field in VASP (again, by damped steps, as the Born charges had missed their sum rule), 2 runs (100 to 103 atoms): 5,085 to 5,780 s each on 16 vCPUs (AMD EPYC)."]}